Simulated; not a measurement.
{"formula": "BeS", "space_group": "R3m", "property": "large polarons", "method": {"name": "r²SCAN, by Fröhlich's model and Feynman's solution of it, from the band masses, the Born charges and the vibrations at Γ", "program": "dft", "known_error": "In our tests on six simple semiconductors and halides, the electrons' coupling lay within 20% of the value that follows from measurements in five (listed by Devreese, arXiv:cond-mat/0004497) and was half of it in CuCl (whose measured phonon we took from memory), and holes, edges of d or f bands and compounds of Pb, Bi or Po weren't tested."}, "notes": ["Masses are in electron masses, at the polar phonons' energy from each band edge, and α is the Fröhlich coupling. The model leaves out short-range forces, which can trap a carrier whatever its α.", "Here k is in the reciprocal vectors of the cell that is given.", "The remaining notes are on the crystal's structure and ground state.", "The gap in r²SCAN is typically 20 to 30% too narrow, by our tests."], "structure": {"cell": {"a": 3.442, "c": 168.762}, "sites": [["Be", "3a", 0, 0, 0], ["Be", "3a", 0, 0, 0.0334], ["Be", "3a", 0, 0, 0.0668], ["Be", "3a", 0, 0, 0.1168], ["Be", "3a", 0, 0, 0.1668], ["Be", "3a", 0, 0, 0.2167], ["Be", "3a", 0, 0, 0.2667], ["Be", "3a", 0, 0, 0.3167], ["Be", "3a", 0, 0, 0.3834], ["Be", "3a", 0, 0, 0.4335], ["Be", "3a", 0, 0, 0.4834], ["Be", "3a", 0, 0, 0.5334], ["Be", "3a", 0, 0, 0.5834], ["Be", "3a", 0, 0, 0.6334], ["Be", "3a", 0, 0, 0.6834], ["Be", "3a", 0, 0, 0.7501], ["Be", "3a", 0, 0, 0.8001], ["Be", "3a", 0, 0, 0.8501], ["Be", "3a", 0, 0, 0.9001], ["Be", "3a", 0, 0, 0.95], ["S", "3a", 0, 0, 0.0125], ["S", "3a", 0, 0, 0.0459], ["S", "3a", 0, 0, 0.0793], ["S", "3a", 0, 0, 0.1293], ["S", "3a", 0, 0, 0.1793], ["S", "3a", 0, 0, 0.2292], ["S", "3a", 0, 0, 0.2792], ["S", "3a", 0, 0, 0.3292], ["S", "3a", 0, 0, 0.396], ["S", "3a", 0, 0, 0.446], ["S", "3a", 0, 0, 0.4959], ["S", "3a", 0, 0, 0.5459], ["S", "3a", 0, 0, 0.5959], ["S", "3a", 0, 0, 0.6458], ["S", "3a", 0, 0, 0.6959], ["S", "3a", 0, 0, 0.7626], ["S", "3a", 0, 0, 0.8126], ["S", "3a", 0, 0, 0.8626], ["S", "3a", 0, 0, 0.9125], ["S", "3a", 0, 0, 0.9625]], "relaxed_in": "r²SCAN", "starting_structure": "a guess, made by putting other elements into another crystal's structure, and relaxing or resizing it with learned potentials"}, "values": {"electron_frohlich_coupling": 0.639, "electron_polaron_binding_meV": 54, "electron_polaron_mass_m_e": 0.69, "hole_frohlich_coupling": null, "hole_polaron_binding_meV": null, "hole_polaron_mass_m_e": null, "mean_longitudinal_polar_phonon_meV": 83}, "ground_state": {"method": "r²SCAN", "program": "dft", "energy_above_hull_meV_per_atom": 0, "magnetic_order": "none"}, "notes_on_the_results": {"notes": ["ε∞ is 4.94 and ε₀ is 7.06, and 1/ε∞ − 1/ε₀, as a mean over directions, is 0.0606. The longitudinal polar modes that screen most lie at about 84 meV.", "Electrons, at the zone-boundary point k = (0, 0.5, 1): the conductivity mass is 0.60, and α uses ⟨√m⟩² = 0.68. Summed over the polar modes, α is 0.64, and with a mean phonon of 83 meV the length √(ħ/2mω) is 8.2 Å. The polaron is bound by 53.7 meV, and its mass is 0.69. With the band's anisotropy, the coupling adds to the polaron's mass, to first order, as α = 0.79 would in a round band. By direction and band, the masses run from about 0.29 to 2.8 or more, so one mass stands for them only roughly.", "Holes, at Γ: by our interpolation, one of their bands is flat, or curves the other way, in some direction, so no mass is given, and the model isn't applied.", "Each band within 0.12 eV of an edge is calculated out to 0.4 Å⁻¹ from it, and interpolated smoothly between the calculated directions. The conductivity mass is from the carriers' mean squared speed in those bands, by Boltzmann's weights. Their kT is set to two fifths of the phonons' energy, so that a parabolic band's current would be carried at that energy.", "For the coupling and the range of masses, a band is taken as a parabola in each direction, which understates α and the polaron's mass where it flattens further out. Where it doesn't reach the phonons' energy, the parabola is fitted where it comes nearest to that, and is rough. In the coupling, a split-off band counts by its Boltzmann factor at 300 K, or is left out if it's over 0.04 eV away and flat in some direction. A polaron's mass is the conductivity mass times the factor that Feynman's whole solution gives for the ellipsoid that best fits its band."]}, "run_times": {"this_property": ["r²SCAN DFPT Γ-point phonons, permittivity and Born charges with their ground state (40 atoms, 49 k-points, further k-points of its own for the field's response): 3.5 min on 16 vCPUs (AMD EPYC).", "r²SCAN single point with band energies, 2 runs (40 atoms, 49 k-points): 38 s (bands at 98 k-points) and 48 s (bands at 56 k-points) on 16 vCPUs (AMD EPYC).", "r²SCAN single point with band energies (40 atoms, 49 k-points, bands at 169 k-points): 5.5 min on 16 vCPUs (Intel Xeon).", "Together these used 2.8 vCPU-hours."]}}